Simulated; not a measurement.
{"series": "Crystals of M(iPr-amd)3 (iPr-amd is CC(C)N=C(C)[N-]C(C)C)", "what_changes": "the metal M, or the crystal's form", "about": "These values are gathered from the members' own records, and the series may have further members that aren't given here. A pair of members is compared in the methods that have both. The methods disagree on it if two put it in opposite orders, each by more than any stated margin, and it's otherwise too close to tell if one is within that margin. Signs are counted likewise. A percentage is null where the mean size is within the margin. Agreement between methods doesn't show that they're right.", "quantities": [{"quantity": "the static energy of sublimation, in kJ/mol", "methods_and_checks": ["Plane-wave PAW DFT in VASP 6.6.1, at 520 eV, without spin–orbit coupling. rev-vdW-DF2 relaxed the crystal, with its cell and in its starting symmetry unless a mode at Γ proved clearly unstable, and the free molecule. r²SCAN-D4, r²SCAN+rVV10 and, in all but the dearest crystals, PBE0-D4 are single points on those structures. The compound is taken to stay this crystal and to evaporate whole: melting, other crystal forms, the loss of a ligand and decomposition weren't calculated, so a value doesn't show that it can be sublimed. In a check against measurements, rev-vdW-DF2 met our marks for enthalpies and temperatures, but missed our mark for changes between like compounds. They're mostly halides, carbonyls, cyclopentadienyls and β-diketonates, with no amide or alkoxide. Some vibrations, single points and gases' shapes were redone after its first scores. On 69 measured crystals the enthalpy's mean error was 13% in rev-vdW-DF2, 13% in r²SCAN-D4, 19% in r²SCAN+rVV10 and 11% in PBE0-D4, with biases of +8%, +3%, +17% and +3%. Part of that is the measurements', as two of one compound differ by 13% on average, in the 39 that have several. In rev-vdW-DF2 the change between 92 like pairs was off by 14 kJ/mol (81% of its mean size), with the right sign in 40 of the 53 changes of 10 kJ/mol or more. On 29, the kelvins at which a measured pressure is reached were off by 8%, 12%, 8% and 12%, in that order of methods, and the pressures by a mean 1.0, 1.6, 1.0 and 1.7 powers of ten. For the 16 metal-organics, hypothetical packings included, log10 of the calculated pressure over the measured one averaged +1.2, +1.9, +0.1 and +2.4, and 9 M(acac)3's entropies of sublimation were 12 to 20% too high, which r²SCAN+rVV10's high enthalpies offset. Hypothetical packings were off by 24% in 25 enthalpies and 15% in 6 temperatures, in rev-vdW-DF2. The worst temperature, ZrBr4's, was off by -44%."], "members": [{"member": "Al(iPr-amd)3 in R3, hypothetical, packed as its analogue in COD 7043169", "rev-vdW-DF2": 147.1, "r²SCAN-D4": 126.6, "r²SCAN+rVV10": 152.8, "PBE0-D4": 113.7}, {"member": "Ga(iPr-amd)3 in R3, hypothetical, packed as its analogue in COD 7043169", "rev-vdW-DF2": 145.4, "r²SCAN-D4": 126.0, "r²SCAN+rVV10": 150.8, "PBE0-D4": 114.6}, {"member": "In(iPr-amd)3 in R3, COD 7043169", "rev-vdW-DF2": 140.2, "r²SCAN-D4": 119.5, "r²SCAN+rVV10": 143.3, "PBE0-D4": 112.1}], "agreement": {"margin": 2.0, "all methods": {"on_each_member's_sign": {"agree": 3, "disagree": 0}, "on_each_pair's_order": {"agree": 1, "disagree": 0, "too_close_to_tell": 2}}, "r²SCAN-D4 against rev-vdW-DF2": {"on_each_member's_sign": {"agree": 3, "disagree": 0}, "on_each_pair's_order": {"agree": 2, "disagree": 0, "too_close_to_tell": 1}, "mean_difference": -20.2, "mean_absolute_difference_as_percent_of_the_mean_size": 14.0, "mean_absolute_difference_in_changes_between_members_as_percent_of_their_mean_size": 18.8}, "r²SCAN+rVV10 against rev-vdW-DF2": {"on_each_member's_sign": {"agree": 3, "disagree": 0}, "on_each_pair's_order": {"agree": 2, "disagree": 0, "too_close_to_tell": 1}, "mean_difference": 4.73, "mean_absolute_difference_as_percent_of_the_mean_size": 3.3, "mean_absolute_difference_in_changes_between_members_as_percent_of_their_mean_size": 37.7}, "PBE0-D4 against rev-vdW-DF2": {"on_each_member's_sign": {"agree": 3, "disagree": 0}, "on_each_pair's_order": {"agree": 1, "disagree": 0, "too_close_to_tell": 2}, "mean_difference": -30.8, "mean_absolute_difference_as_percent_of_the_mean_size": 21.3, "mean_absolute_difference_in_changes_between_members_as_percent_of_their_mean_size": 76.8}}}, {"quantity": "the temperature at which the crystal's vapour pressure is 133 Pa, in K", "methods_and_checks": ["Plane-wave PAW DFT in VASP 6.6.1, at 520 eV, without spin–orbit coupling. rev-vdW-DF2 relaxed the crystal, with its cell and in its starting symmetry unless a mode at Γ proved clearly unstable, and the free molecule. r²SCAN-D4, r²SCAN+rVV10 and, in all but the dearest crystals, PBE0-D4 are single points on those structures. The compound is taken to stay this crystal and to evaporate whole: melting, other crystal forms, the loss of a ligand and decomposition weren't calculated, so a value doesn't show that it can be sublimed. Every method shares rev-vdW-DF2's harmonic vibrations. The crystal has no thermal expansion or disorder, which overstates the entropy of sublimation and the pressure. The gas is ideal, with one conformer and any mirror image. Above its melting point the real pressure is the liquid's, which is lower. In a check against measurements, rev-vdW-DF2 met our marks for enthalpies and temperatures, but missed our mark for changes between like compounds. They're mostly halides, carbonyls, cyclopentadienyls and β-diketonates, with no amide or alkoxide. Some vibrations, single points and gases' shapes were redone after its first scores. On 69 measured crystals the enthalpy's mean error was 13% in rev-vdW-DF2, 13% in r²SCAN-D4, 19% in r²SCAN+rVV10 and 11% in PBE0-D4, with biases of +8%, +3%, +17% and +3%. Part of that is the measurements', as two of one compound differ by 13% on average, in the 39 that have several. In rev-vdW-DF2 the change between 92 like pairs was off by 14 kJ/mol (81% of its mean size), with the right sign in 40 of the 53 changes of 10 kJ/mol or more. On 29, the kelvins at which a measured pressure is reached were off by 8%, 12%, 8% and 12%, in that order of methods, and the pressures by a mean 1.0, 1.6, 1.0 and 1.7 powers of ten. For the 16 metal-organics, hypothetical packings included, log10 of the calculated pressure over the measured one averaged +1.2, +1.9, +0.1 and +2.4, and 9 M(acac)3's entropies of sublimation were 12 to 20% too high, which r²SCAN+rVV10's high enthalpies offset. Hypothetical packings were off by 24% in 25 enthalpies and 15% in 6 temperatures, in rev-vdW-DF2. The worst temperature, ZrBr4's, was off by -44%."], "members": [{"member": "Al(iPr-amd)3 in R3, hypothetical, packed as its analogue in COD 7043169", "rev-vdW-DF2": 455.0, "r²SCAN-D4": 389.0, "r²SCAN+rVV10": 473.0, "PBE0-D4": 348.0}, {"member": "Ga(iPr-amd)3 in R3, hypothetical, packed as its analogue in COD 7043169", "rev-vdW-DF2": 449.0, "r²SCAN-D4": 387.0, "r²SCAN+rVV10": 466.0, "PBE0-D4": 350.0}, {"member": "In(iPr-amd)3 in R3, COD 7043169", "rev-vdW-DF2": 440.0, "r²SCAN-D4": 373.0, "r²SCAN+rVV10": 450.0, "PBE0-D4": 349.0}], "agreement": {"margin": 5.0, "all methods": {"on_each_member's_sign": {"agree": 3, "disagree": 0}, "on_each_pair's_order": {"agree": 0, "disagree": 0, "too_close_to_tell": 3}}, "r²SCAN-D4 against rev-vdW-DF2": {"on_each_member's_sign": {"agree": 3, "disagree": 0}, "on_each_pair's_order": {"agree": 2, "disagree": 0, "too_close_to_tell": 1}, "mean_difference": -65.0, "mean_absolute_difference_as_percent_of_the_mean_size": 14.5, "mean_absolute_difference_in_changes_between_members_as_percent_of_their_mean_size": 33.3}, "r²SCAN+rVV10 against rev-vdW-DF2": {"on_each_member's_sign": {"agree": 3, "disagree": 0}, "on_each_pair's_order": {"agree": 3, "disagree": 0}, "mean_difference": 15.0, "mean_absolute_difference_as_percent_of_the_mean_size": 3.3, "mean_absolute_difference_in_changes_between_members_as_percent_of_their_mean_size": 53.3}, "PBE0-D4 against rev-vdW-DF2": {"on_each_member's_sign": {"agree": 3, "disagree": 0}, "on_each_pair's_order": {"agree": 0, "disagree": 0, "too_close_to_tell": 3}, "mean_difference": -99.0, "mean_absolute_difference_as_percent_of_the_mean_size": 22.1, "mean_absolute_difference_in_changes_between_members_as_percent_of_their_mean_size": 106.7}}}]}